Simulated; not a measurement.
{"formula": "AgIn2SbTe2", "space_group": "I-4m2", "property": "a calculation that gave no result", "of": {"calculation": "an absorption spectrum with spin–orbit coupling", "settings": {"gap": "HSE06", "wavelength": 589, "thickness": 500}}, "method": {"name": "an absorption spectrum with spin–orbit coupling, for the crystal as relaxed in r²SCAN+rVV10", "program": "dft"}, "notes": ["The remaining notes are on the crystal's structure and ground state.", "The ground state's two gaps alone don't show whether spin–orbit coupling has inverted the bands.", "r²SCAN+rVV10 puts Cu's and Ag's filled d levels too high, so such a compound's gap is typically 0.6 to 1.1 eV too narrow, and can close.", "With spin–orbit coupling a gap in r²SCAN+rVV10 is usually too narrow, unless the bands are inverted, so it needn't be nearer the real one than the gap without."], "structure": {"cell": {"a": 4.563, "c": 19.538}, "sites": [["Ag", "2a", 0, 0, 0], ["In", "4e", 0, 0, 0.3338], ["Sb", "2c", 0, 0.5, 0.25], ["Te", "4f", 0, 0.5, 0.5804]], "relaxed_in": "r²SCAN+rVV10", "starting_structure": "a calculated one, made by putting other elements into a structure from the Materials Project or the Crystallography Open Database and relaxing it with the learned potential PET-OMat"}, "ground_state": {"method": "r²SCAN+rVV10", "program": "dft", "energy_above_hull_meV_per_atom": 17, "magnetic_order": "none"}, "notes_on_the_results": {"notes": ["With spin–orbit coupling r²SCAN's bands have no gap, against 0.14 eV without it, and a metal's spectrum with the coupling hasn't been set up here."]}, "run_times": {"this_calculation": ["r²SCAN single point, 2 runs (6 atoms): 9 s (243 k-points) and 13 s (75 k-points) on 4 vCPUs.", "r²SCAN single point with band energies, 3 runs (6 atoms, 100 k-points): from 10 s (bands at 3 k-points) to 41 s (bands at 65 k-points) on 4 vCPUs (Intel Xeon), summing to 62 s.", "r²SCAN+SOC single point with band energies (6 atoms, 72 k-points, with a search for the band edges): 84 s on 16 vCPUs (AMD EPYC).", "Together these used 28 vCPU-minutes."]}}